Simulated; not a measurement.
{"formula": "Cu2CdSiTeSe3", "space_group": "Cm", "property": "point defect", "of": {"defect": "Li on Cd's site"}, "method": {"name": "r²SCAN supercell at one k-point, searched from several starting structures in PBEsol, corrected for its size, and set against HSE06's band edges", "program": "VASP 6.6.1, with our DFT code for the band edges and the permittivity, and pydefect 0.10.1 for the correction", "known_error": "Twenty-four acceptors' levels were 0.26 eV from measured ones on average, and mostly too deep; formation energies were 0.5 eV off for Schottky and Frenkel pairs, nearly all in halides, and a like calculation of neutral oxygen vacancies was 0.8 eV off."}, "notes": ["Charges from +1 to −1 were calculated, in a supercell of 48 atoms whose images lie 10.7 Å apart. There, at one mean-value k-point, away from Γ, VASP relaxed eight defect structures with PBEsol, and then, with r²SCAN, the best at each charge that the defect held. A relaxation stops, often at its first step in the second functional, once it is predicted to gain under 4 meV more in the first or 8 meV in the second, and that gain is counted. One that runs out of steps may have up to 50 meV left. The size correction (after Kumagai and Oba) uses a static permittivity of 11.2 to 12.0 by axis.", "Only the nearest neighbours are listed, so longer bonds may be left out.", "The remaining notes are on the crystal's structure and ground state.", "r²SCAN puts Cu's and Ag's filled d levels too high, so such a compound's gap is typically 0.6 to 1.1 eV too narrow, and can close."], "structure": {"cell": {"a": 8.287, "b": 8.237, "c": 6.878, "beta": 126.03}, "sites": [["Cu", "4b", 0, 0.2373, 0], ["Cd", "2a", 0.4943, 0, 0.4776], ["Si", "2a", 0.9767, 0, 0.4798], ["Te", "2a", 0.3524, 0, 0.7599], ["Se", "2a", 0.8913, 0, 0.7448], ["Se", "4b", 0.3576, 0.2779, 0.2237]], "relaxed_in": "r²SCAN", "starting_structure": "a calculated one from the Open Quantum Materials Database"}, "values": {"host_band_gap_eV": 1.37, "stable_charges": [0, -1], "transition_levels": [{"charges": "0/-1", "above_valence_band_eV": 0.06, "below_conduction_band_eV": 1.32, "kind": "shallow acceptor"}], "formation_energy_with_fermi_level_at_valence_band_top_eV": {"0": 0.67, "-1": 0.72}, "formation_energy_with_fermi_level_in_mid_gap_eV": 0.04, "growth_for_these_energies": {"favours_the_defect": "most", "chemical_potentials_from_elements_at_0_K_eV": {"Li": -2.01, "Cd": -0.95}, "in_equilibrium_with": ["the phases into which the crystal would decompose, in its place", "solid CdTe from the Materials Project", "solid Cu₄Si from our own calculations", "solid Cu₃SiSe₄ from OQMD", "solid SiSe₂ (structure by analogy)", "solid Cu₇Te₄ from OQMD", "solid Li₂CdSiSe₄ from Alexandria"]}}, "ground_state": {"method": "r²SCAN", "program": "our DFT code", "energy_above_hull_meV_per_atom": 21, "magnetic_order": "none"}, "notes_on_the_results": {"notes": ["Aligned by the mean electrostatic potential, HSE06's valence-band top lies 0.56 eV below r²SCAN's, and its conduction-band bottom 0.12 eV above r²SCAN's, whose gap is 0.69 eV with the supercell's settings. These values leave out spin–orbit coupling, which narrows the ground state's gap by 0.06 eV. Unless it is said below, a deep level stays put while those edges move, so its depth changes by that edge's shift.", "The level (0/−1) is shallow: no deeper state of its hole was found by a search that began in PBEsol, and a hydrogen-like model with a calculated band mass of 0.58 free-electron masses binds it by roughly 0.058 eV.", "At a charge of −1, it has 3 Se at 2.58 to 2.61 Å and 1 Te at 2.78 Å, where Cd had 3 Se at 2.66 to 2.69 Å and 1 Te at 2.80 Å.", "These energies put the crystal 21 meV per atom above its competing phases of other formulas, which is within the functional's error, so it is taken as level with them, which narrows the chemical potentials' range or fixes them.", "With the Fermi level less than 0.65 eV below the conduction-band bottom its energy is below zero, so it would form until it had pushed the Fermi level back."]}, "run_times": {"this_property": ["Our DFT code, r²SCAN single point (8 atoms, 60 k-points): 6 s on 4 vCPUs (AMD EPYC 9R45).", "Our DFT code, HSE06 single point with band energies (8 atoms, 75 k-points, bands at 3 k-points): 87 s on 16 vCPUs (Intel Xeon 6975P-C).", "Our DFT code, r²SCAN single point with band energies (8 atoms, 5×5×5 k-mesh, bands at 4 k-points): 13 s on 4 vCPUs (Intel Xeon 6975P-C).", "Our DFT code, r²SCAN DFPT Γ-point phonons, permittivity and Born charges with their ground state (8 atoms, 200 k-points, further k-points of its own for the field's response): 3.0 min on 16 vCPUs (AMD EPYC).", "pydefect, finite-size charge corrections, 7 runs: 2 s each on 4 vCPUs (AMD EPYC), summing to 14 s.", "Its runs, timed or not, include those on the perfect crystal, and any on an element, but not those behind its hull of competing phases."]}}